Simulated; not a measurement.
{"formula": "AgCoIrF6", "space_group": "P-31c", "property": "magnetic ordering temperature, exchange couplings and magnons", "method": {"name": "r²SCAN+U (U = 2.3 eV on Co) fit to collinear orders' energies, with a classical Monte Carlo", "program": "The DFT code and UppASD 6.0.2", "known_error": "On oxides and fluorides with a U it was mostly too low, and came within a quarter of the measured ordering temperature for 7 of 9 in our first test but only 1 of 11 in a second, where it gave 0.1 to 2 times the measured one, and it was far too high for a ferromagnetic iodide."}, "notes": ["These values belong to the calculated collinear order, which may well not be the real one, and another order would have others.", "The couplings are from the energies of collinear orders, with the relaxed crystal held. 10 runs were made, in cells of up to 36 atoms. The k-meshes have 20 to 48 points.", "The model leaves out anisotropy, which can hold a collinear order against a small gain.", "The Curie–Weiss temperature is much rougher than an ordering temperature, and can have the wrong sign where couplings compete.", "A coupling's neighbours are the number of such pairs that an atom of its first site has, on average.", "With the same couplings, quantum spins S would have mean-field and Curie–Weiss temperatures (S + 1)/S times as large as these classical ones.", "With a U the couplings and magnons may still be too strong. Classical spins order too low, which can hide that in the temperature.", "The values leave out spin–orbit coupling.", "The remaining notes are on the crystal's structure and ground state.", "In our tests on five chlorides and bromides, the gap in r²SCAN with a U was up to 1.5 eV too narrow. We have tested no fluoride, whose gap may be several eV too narrow.", "With spin–orbit coupling a gap in r²SCAN+U is usually too narrow, so it needn't be nearer the real one than the gap without.", "r²SCAN+U can choose the wrong magnetic order, or give one to a crystal that really has none."], "caution": "Some of these results are doubtful; see the notes after them.", "values": {"neel_temperature_K": null, "mean_field_temperature_K": null, "curie_weiss_temperature_K": -0.84, "model_keeps_the_order": false, "magnon_bandwidth_meV": null, "mean_spins_with_what_they_induce_μB": {"Co": 3.0}, "chief_couplings": [{"pair": "Co–Co", "distance_Å": 5.43, "neighbours": 6, "spins": "parallel", "J_meV": -0.02}, {"pair": "Co–Co", "distance_Å": 5.95, "neighbours": 6, "spins": "opposed", "J_meV": -0.02}, {"pair": "Co–Co", "distance_Å": 8.06, "neighbours": 6, "spins": "opposed", "J_meV": 0.0}]}, "structure": {"cell": {"a": 5.429, "c": 10.118}, "sites": [["Ag", "2b", 0, 0, 0], ["Co", "2c", "1/3", "2/3", 0.25], ["Ir", "2d", "2/3", "1/3", 0.25], ["F", "12i", 0.005, 0.3572, 0.6478]], "relaxed_in": "r²SCAN+U (U = 2.3 eV on Co)", "starting_structure": "a calculated one from the Alexandria database"}, "ground_state": {"method": "r²SCAN+U", "program": "dft", "energy_above_hull_meV_per_atom": 53, "magnetic_order": "antiferromagnetic", "kind_of_order_is_decided_in_this_method": false}, "notes_on_the_results": {"notes": ["They are fitted to E = −Σ J e·e over pairs of unit vectors, so a positive J favours parallel spins. There are 3 couplings, out to 8.1 Å, which take in those of longer bonds. The fit misses the energies by 0.00 meV per spin, where those energies span 0.15 meV per spin.", "All of one atom's couplings add up to: Co 0.00 meV. In such a sum each counts as positive where it favours this order. In the model, parallel spins lie 0.11 meV per spin above this order, with the structure held.", "Cooled in UppASD, the model ends in another collinear order, 0.04 meV per spin below this order. That gain is 94.5% of the cooled state's energy. In that state the Co–Co pairs at 5.43 Å that are parallel in this order have a mean cosine of −0.33, and the Co–Co pairs at 5.95 Å that are opposed in this order have a mean cosine of −0.33.", "In a classical Monte Carlo (UppASD) the cooled state orders at 0.15 K, against 0.34 K in mean field. Since that state isn't the collinear order that was calculated, neither of its temperatures is given as a value.", "The remaining notes are on the crystal's structure and ground state.", "The magnetic order is undecided, since the lowest states are too close to rank with confidence.", "The gap depends on the order: in r²SCAN+U and on the same k-points, another state, with a net moment of 3.0 μB per formula unit, has a gap that is 0.07 eV narrower."]}, "run_times": {"this_property": ["r²SCAN+U single point, 2 runs (18 atoms, 48 k-points, spin-polarised): 17 to 23 s each on 4 vCPUs (AMD EPYC).", "r²SCAN+U single point, 8 runs (36 atoms, spin-polarised): from 14 s (24 k-points) to 22 s (20 k-points) on 16 vCPUs (AMD EPYC), summing to 2.4 min.", "UppASD, classical Heisenberg Monte Carlo temperature scan with the model's ground state (2 spins and 18 couplings per cell, supercells of some thousands of spins): 23 s on 16 vCPUs (Intel Xeon).", "Together these used 47 vCPU-minutes."]}}